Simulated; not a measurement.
{"formula": "SiO2", "space_group": "Cm", "property": "spin–orbit splittings at the band edges", "method": {"name": "r²SCAN with spin–orbit coupling", "program": "dft", "known_error": "In our tests on 11 semiconductors with no atom heavier than tellurium, r²SCAN's split-off energies were typically 5% under the measured ones (in Carrier and Wei, arXiv:cond-mat/0403409), while its gaps are usually too narrow, and its spin splittings have had only one test against measurement (Sakano et al., arXiv:1205.3005)."}, "notes": ["The bands, and so the gap, were made self-consistent with spin–orbit coupling, with no atom moved.", "Coordinates of k are in the reciprocal axes of the conventional cell.", "The remaining notes are on the crystal's structure and ground state.", "A real form can lie above another if it is made at high pressure or temperature. DFT can also misrank two forms, as r²SCAN puts rutile above anatase, and hcp Co above bcc.", "The gap in r²SCAN is typically 20 to 30% too narrow, by our tests."], "caution": "The crystal's structure or ground state is in some doubt; see the notes after the results.", "structure": {"cell": {"a": 10.437, "b": 15.082, "c": 8.926, "beta": 105.6}, "sites": [["Si", "4b", 0, 0.1022, 0], ["Si", "4b", 0.0474, 0.2563, 0.7947], ["Si", "4b", 0.0985, 0.102, 0.3596], ["Si", "4b", 0.2077, 0.3975, 0.0193], ["Si", "4b", 0.2513, 0.2448, 0.5845], ["Si", "4b", 0.3054, 0.398, 0.3781], ["O", "2a", 0.0327, 0, 0.9714], ["O", "2a", 0.1469, 0, 0.3822], ["O", "2a", 0.6618, 0, -0.0016], ["O", "2a", 0.7705, 0, 0.4044], ["O", "4b", 0.0576, 0.1632, 0.8862], ["O", "4b", 0.069, 0.1291, 0.1785], ["O", "4b", 0.091, 0.3364, 0.9174], ["O", "4b", 0.1439, 0.2516, 0.6827], ["O", "4b", 0.2134, 0.1645, 0.4612], ["O", "4b", 0.237, 0.3696, 0.2001], ["O", "4b", 0.2494, 0.3373, 0.4934], ["O", "4b", 0.3407, 0.3839, 0.9617], ["O", "4b", 0.3968, 0.2254, 0.6964], ["O", "4b", 0.4649, 0.3856, 0.4165]], "relaxed_in": "r²SCAN", "starting_structure": "a measured one from the Crystallography Open Database"}, "values": {"r²SCAN_gap_without_the_coupling_eV": 6.39, "r²SCAN_gap_with_the_coupling_eV": 6.39, "valence_top_at": "zone-boundary point k = (0, 0, 0.5)", "conduction_bottom_at": "Γ", "valence_spin_splitting_meV": 0, "valence_spin_splitting_coefficient_α_eV_Å": "under 0.05", "conduction_spin_splitting_meV": 0, "conduction_spin_splitting_coefficient_α_eV_Å": "under 0.05"}, "measured": ["Measured on SiO2 (quartz, P3121): band gap 9.0 eV (approximate).", "Measured on SiO2 (amorphous, fused silica): band gap 9.0 eV (298 K).", "Measured on SiO2 (phase not stated): band gap 9.0 eV (indirect)."], "ground_state": {"method": "r²SCAN", "program": "dft", "energy_above_hull_meV_per_atom": 21, "magnetic_order": "none"}, "notes_on_the_results": {"notes": ["Without the coupling, neither edge is a threefold level that lies clear of the other bands, so no split-off energy is given.", "Spins at the valence edge: the band's two branches lie within 1 meV of each other. Near the zone-boundary point k = (0, 0, 0.5) they have no splitting that is linear in k, or one with a coefficient under 0.05 eV Å.", "Spins at the conduction edge: the band's two branches lie within 1 meV of each other. Near Γ they have no splitting that is linear in k, or one with a coefficient under 0.05 eV Å.", "The remaining notes are on the crystal's structure and ground state.", "The crystal's relaxation moved far from the starting structure.", "The crystal lies 21 meV per atom above another structure of this formula, a measured one (COD 9005017) in space group P3_221."]}, "run_times": {"this_property": ["r²SCAN+SOC single point with band energies (36 atoms, 18 k-points, with a search for the band edges over many further k-points): 4.6 min on 16 vCPUs (AMD EPYC)."]}}